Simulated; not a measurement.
{"step": "CH3NH2* → CH3NH* + H*", "face": "TaSi₂(10-12)", "about": "Part of a network of reactions for the thermal atomic layer deposition of TaSi2 on itself. The slab was cut from the crystal at rev-vdW-DF2's lattice (a = 4.800, c = 6.586 Å), and is 7.6 Å thick, with its lowest 52% of atoms held and Si outermost. In rev-vdW-DF2 it had the lowest surface energy of 24 endings of 6 low-index faces that aren't polar, each in its smallest cell, at chemical potentials midway between those of the film's equilibria with its two neighbouring solids. In rev-vdW-DF2's tests of this slab with Cl, CO and an adatom, a finer k-mesh than the energies' moved an energy of adsorption by up to 0.009 eV (0.6%), a wider cell (where the site was the same) by 0.01 eV (0.7%), and more held layers by 0.06 eV (3.8%), where the percentages are of those energies' mean size.", "method": "Plane-wave PAW DFT in our DFT code. rev-vdW-DF2 made the structures and vibrations, from starts that learned potentials proposed, and r²SCAN+rVV10, optB88-vdW and RPBE are single points on those structures. optB88-vdW is close kin to rev-vdW-DF2, so their agreement shows little, and RPBE has no dispersion, so it binds large fragments too weakly. A star marks what is adsorbed. Each fragment is alone in its cell on a clean face, where a film that grows is crowded and rough. Energies are electronic, with no zero-point energy unless they say so. The slab is Ta27Si60, with its lowest 45 atoms held, in a cell of 1.53 nm² by 25 Å, with a dipole correction. Its k-mesh is 2×2 shifted for structures and 3×3 shifted for energies, which are extrapolated from a Gaussian smearing of 0.2 eV. Each energy had a search for lower electronic states. rev-vdW-DF2's also tested for a magnet, and the other methods have spin only where it found one. Wavenumbers are with the slab held still, so by the reduced mass the stretch of a bond to one of its atoms is too low, by up to about half where that atom is much the lighter. Reactants and products are each at their lowest found, and apart, from runs that aren't among those timed here. Free molecules and solids were relaxed in rev-vdW-DF2 too, in cells and meshes of their own, and each method has one cutoff for them and the slab. Atoms count as bonded within 1.22 times the sum of their covalent radii plus 0.1 Å, and hollows of different stacking aren't told apart.", "search": "The learned potential PET-MAD began 18 scans and 40 guesses with the bonds half made, and refined the lowest, which it also tried at 24 other places. Another learned potential climbed from 32 copies of the lowest tops. DFT tried 4 of the lowest paths, and a lower one may exist. Moves between sites and conformers are taken to be faster than the step. One calculator jumped between all these structures, which is the likely cause of any warning on its trajectory's energy.", "known_errors": ["Against 15 barriers of small molecules on Ru, Rh, Ir and NiAl, derived from measurements (three are those of functionals that match molecular beams, one of them RPBE), the mean absolute error was 0.41 eV (46% of the mean size) in rev-vdW-DF2, 0.50 (55%) in r²SCAN+rVV10, 0.35 (39%) in optB88-vdW and 0.16 (18%) in RPBE. On average rev-vdW-DF2 put the 7 from the gas 0.56 eV (77%) too low, the 5 splittings on the surface 0.29 eV (31%) too low and the 3 recombinations 0.28 eV (22%) too high. In rev-vdW-DF2, 29 differences between them of over 0.2 eV (0.87 on average) were 58% off, and 86% had the right sign. So rev-vdW-DF2 missed our pass mark (0.2 eV and 25%, with differences under 50% off and 85% right in sign). RPBE met it. Trends between faces are barely tested. No measured case had a halogen, a precursor or a large ligand, or was on Mo or a silicide.", "A random 162 steps were searched again on PET-MAD alone, about three times as hard and from another seed. In rev-vdW-DF2 its top was over 0.1 eV lower (about 14% of a typical barrier) in 24, and that much higher in 11. Only 10 of the lower ones were converged saddles that lead to the products, and those were at most 0.5 eV lower.", "As a test of the program alone, VASP made r²SCAN+rVV10 single points on the same structures for 1099 steps of smaller fragments without spin. Its barriers differed from our DFT code's by a mean 0.004 eV (0.6% of their mean size), and by at most 0.03."], "outcome": "The top is a saddle that was converged on DFT's forces, with a negative curvature along its mode. DFT relaxations from its two sides gave the structures before and after it. Those could stop at 0.05 eV/Å, so either may be a shelf and no true minimum.", "top_above_the_reactants_eV": {"rev-vdW-DF2": 0.96, "r²SCAN+rVV10": 0.96, "optB88-vdW": 0.97, "RPBE": 1.04, "range": "0.08 eV, 8% of their mean size (0.01 eV without RPBE)"}, "top_above_the_free_molecule_eV": {"rev-vdW-DF2": -0.09, "r²SCAN+rVV10": -0.17, "optB88-vdW": -0.07, "RPBE": 0.62, "range": "0.79 eV, 333% of their mean size (0.10 eV without RPBE)", "signs": "differ, but only by RPBE's"}, "reaction_energy_eV": {"rev-vdW-DF2": -0.74, "r²SCAN+rVV10": -0.88, "optB88-vdW": -0.73, "RPBE": -0.53, "range": "0.35 eV, 49% of their mean size (0.15 eV without RPBE)", "signs": "agree"}, "rates": {"about": "By transition-state theory, at kT/h over the highest in free energy of the top and the two sides, with no tunnelling, diffusion or count of equivalent paths. Where two fragments meet, a constant is per site, and is to be multiplied by both coverages. The adsorbate's atoms vibrate harmonically on a rigid slab, with imaginary modes and those under 50 cm⁻¹ raised to that, which understates the entropy of what is loosely bound.", "°C": [200, 300, 400], "forward": {"rev-vdW-DF2_zero_point_change_to_the_top_eV": -0.23, "rev-vdW-DF2_prefactor_over_the_top_at_300_°C_per_s": "6.3e+12", "log10_rate_constant_per_s": {"rev-vdW-DF2": [5.0, 6.4, 7.4], "r²SCAN+rVV10": [4.9, 6.3, 7.4], "optB88-vdW": [4.8, 6.2, 7.3], "RPBE": [4.0, 5.6, 6.7], "range": [1.0, 0.8, 0.7], "range_without_RPBE": [0.2, 0.2, 0.1]}}, "backward": {"rev-vdW-DF2_zero_point_change_to_the_top_eV": -0.09, "rev-vdW-DF2_prefactor_over_the_top_at_300_°C_per_s": "2.5e+13", "log10_rate_constant_per_s": {"rev-vdW-DF2": [-3.9, -0.8, 1.4], "r²SCAN+rVV10": [-5.3, -2.0, 0.4], "optB88-vdW": [-3.9, -0.8, 1.4], "RPBE": [-2.6, 0.3, 2.3], "range": [2.7, 2.3, 1.9], "range_without_RPBE": [1.4, 1.2, 1.0]}}, "from_the_gas": {"about": "Of an ideal gas that is trapped at every collision, and then either leaves or takes this step, on 15 sites a nm².", "collisions_per_site_and_s_at_10_Pa": [14000.0, 13000.0, 12000.0], "log10_chance_per_collision": {"rev-vdW-DF2": [-1.9, -2.1, -2.3], "r²SCAN+rVV10": [-1.0, -1.4, -1.7], "optB88-vdW": [-2.0, -2.3, -2.4], "RPBE": [-9.4, -8.3, -7.6], "range": [8.4, 6.9, 5.9], "range_without_RPBE": [1.0, 0.9, 0.7]}}}, "in_rev-vdW-DF2": {"apart": {"CH3NH2*": "N to 1 Ta", "CH3NH*": "N to 1 Si and 1 Ta", "H*": "H to 1 Si and 1 Ta"}, "along_the_path": {"before": {"eV_against_the_top_on_the_structures_mesh": -0.87, "parting_N5–H7_Å": 1.03, "bonded": "N to 1 Si"}, "top": {"eV_against_the_top_on_the_structures_mesh": 0.0, "parting_N5–H7_Å": 1.58, "bonded": "N to 1 Si; H to 1 Si"}, "after": {"eV_against_the_top_on_the_structures_mesh": -0.96, "parting_N5–H7_Å": 3.48, "bonded": "N to 1 Si; H to 1 Si and 1 Ta"}}, "at_the_top": {"bonds_to_the_slab_Å": {"N5–Si(s)": [1.82], "H7–Si(s)": [1.72]}, "own_bonds_Å": {"C1–H2": 1.1, "C1–H3": 1.1, "C1–H4": 1.1, "C1–N5": 1.47, "N5–H6": 1.03}, "bader_charge_e": -0.69, "bader_charges_e": {"C1": 0.32, "H2": 0.02, "H3": 0.01, "H4": 0.02, "N5": -1.31, "H6": 0.37, "H7": -0.11}, "work_function_eV": {"clean": 4.94, "with_it": 4.42}, "largest_move_of_a_slab_atom_Å": 0.12, "wavenumbers_cm-1": "1034i 67 101 182 233 337 489 669 792 1016 1038 1068 1121 1312 1400 1419 1447 2913 2970 3008 3349", "structure_Å": "C1 0.00 0.00 2.17; H2 -0.85 0.70 2.25; H3 -0.37 -0.92 1.68; H4 0.36 -0.26 3.18; N5 1.10 0.56 1.37; H6 1.61 1.29 1.88; H7 2.04 -0.68 1.08; Si(s) 0.90 0.99 -0.39; Si(s) 2.22 -2.02 0.01"}}, "notes": ["No barrier was sought between the gas and its adsorbed state."], "run_times": ["a search for a fragment's poses with the learned potential PET-MAD (94 atoms): 149 s on 16 vCPUs (AMD EPYC).", "a search for a step's saddles with the learned potential PET-MAD (94 atoms): 1,214 s on 16 vCPUs (Intel Xeon).", "rev-vdW-DF2 search for a saddle and its ends in our DFT code, with the learned potential PET-MAD choosing the steps, 2 runs (94 atoms): 916 to 1,029 s each on 16 vCPUs (AMD EPYC, Intel Xeon).", "rev-vdW-DF2 relaxation of a slab in our DFT code (87 atoms): 36 s on 16 vCPUs (AMD EPYC).", "rev-vdW-DF2 single point on a slab in our DFT code, with a search for lower electronic states, 3 runs (87 to 94 atoms): 24 to 449 s each on 16 vCPUs (AMD EPYC, Intel Xeon).", "r²SCAN+rVV10 single point on a slab in our DFT code, with a search for lower electronic states, 2 runs (87 to 94 atoms): 135 to 332 s each on 16 vCPUs (AMD EPYC, Intel Xeon).", "optB88-vdW single point on a slab in our DFT code, with a search for lower electronic states, 2 runs (87 to 94 atoms): 43 to 86 s each on 16 vCPUs (AMD EPYC).", "RPBE single point on a slab in our DFT code, with a search for lower electronic states, 2 runs (87 to 94 atoms): 48 to 121 s each on 16 vCPUs (AMD EPYC, Intel Xeon).", "searches for saddles and their ends with a learned potential, and not DFT (94 atoms): 6 s on one shared H100.", "rev-vdW-DF2 force constants of an adsorbate by finite differences in our DFT code, 2 runs (94 atoms): 565 to 660 s each on 16 vCPUs (AMD EPYC, Intel Xeon)."]}